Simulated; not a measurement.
{"material": "amorphous SiO₂/largely crystalline HfO₂ with an oxide layer of 50% Dy and 50% La", "family": "dipole layers between amorphous silica and largely crystalline hafnia", "design": {"dopant": "La", "codopant": "Dy", "share": 50}, "added_cations_1e14_per_cm2": {"Dy": 3.63, "La": 3.63}, "method": "Learned potentials made this structure. NEP89 quenched the two films, and PET-MAD relaxed them, and then, with every mass set to 25 u, melted the middle of the stack at 5000 K, held it at 3200 K for 4.5 ps, cooled it to 1400 K in 9 ps and then to 100 K, and relaxed it. r²SCAN in our DFT code at 500 eV (PAW, Γ point, dipole correction) then relaxed it for up to 12 steps, towards 0.12 eV/Å. Atoms tagged 0 stayed where the potentials put them, and those tagged 2 moved as one body. The undoped stacks' and crystalline oxides' values were calculated beforehand in our DFT code, with the same PAW files. A threshold shift is the vacuum step of a blank, which is the same stack with a layer of HfO₂, less this stack's. The learned potential is poor for open 4f shells, so it melted Y in place of Dy, and only the DFT relaxation tells the two apart. There Dy is trivalent, with its 4f electrons held in the core, so their levels are left out of the gap.", "check_against_measurements": "This method missed its check: for six elements, differences between mean shifts were 0.32 V off, where 0.25 was allowed and predicting no change gives 0.44. That supports a large change's direction, and not its size. The other quantities are unchecked. Measured with Dy alone, in other stacks: about −0.25 V from a 1 nm cap, of which an unknown share reached the interface (Van Elshocht et al., Journal of Vacuum Science and Technology B 27, 209, 2009).", "limits": "There is no silicon channel, gate metal or fixed charge, and the layer was put at the interface by hand. The potentials have no explicit long-range electrostatics. PET-MAD's energies favour large dipoles more than r²SCAN's do, so it probably exaggerates differences between layers. The slab's free faces can set its gap. The melt's height is fixed by an assumed volume for each oxide, which the added thickness mostly repeats.", "note": "This is one small glass. Its step scatters from glass to glass by 0.6 to 1.2 V, depending on the layer, so only the mean of many is a prediction. A state's shares are as our DFT code divides it among the atoms, and another division would give other shares.", "caution": "Some of these results are doubtful; see the notes after them.", "zero_of_the_shifts": "The blank only adds HfO₂ to HfO₂, which should shift nothing, yet its vacuum step lies 0.26 ± 0.05 V from that of the stack with no layer, for an unknown cause. So the zero of these shifts is unsure by about that much, and those from the blank were mostly more negative than the measured ones.", "threshold_shift_of_all_cells_V": {"mean": -0.479, "standard_error": 0.073, "cells": 128, "mean_from_the_stack_with_no_layer": -0.215}, "r2SCAN": {"vacuum_step_hafnia_less_silica_eV": -1.735, "slab_gap_eV": 3.414, "highest_filled_state_shares": {"O": 0.96, "Si": 0.02, "Hf": 0.0, "La": 0.01, "Dy": 0.01}, "lowest_empty_state_shares": {"O": 0.4, "Si": 0.0, "Hf": 0.59, "La": 0.0, "Dy": 0.0}, "threshold_shift_V": -0.056, "largest_force_left_eV_per_angstrom": 0.108, "dopants": {"Dy": {"effective_coordination_number": 5.39, "oxygen_bond_angstrom": 2.271, "share_of_its_oxygens_on_Si": 0.67, "share_of_its_oxygens_on_Hf": 0.24}, "La": {"effective_coordination_number": 5.53, "oxygen_bond_angstrom": 2.452, "share_of_its_oxygens_on_Si": 0.36, "share_of_its_oxygens_on_Hf": 0.55}}, "Si_O_Si_bridges": 41, "oxygens_on_one_Si": 14, "O_O_bonds": 0}, "structure_from_the_learned_potentials": {"cell_angstrom": [10.5, 10.5, 29.0], "elements": "O O Si O Si O Si O O O O Si O Si O O Si O O O O O O Si O O O O Si O O O Si Si Si O O Si O O Si O Si O O Si Si O O Si O Si Si O Si Si O O O O O O O O O O O Si O O Si Si Hf O O Hf O Hf Hf O O O O O O Hf O Hf O O O O O Hf Hf O Hf Hf O O Hf Hf O O Hf Hf Hf O O Hf O Hf O O O O O O Hf Hf O O O Hf O Hf O O O O O O O O O O O O Hf O O O Hf Hf O O La O O O Dy O La O Dy O La O O Dy O O La Dy", "tags": "11100011000100101010111111001111011110100100110001010000101110011011010122222211221222221121222212211121121121211122221212121121112111112112112111111111111111111111", "positions_angstrom": [[6.84, 4.088, 10.688], [3.206, 6.241, 9.616], [0.494, 7.06, 12.801], [10.055, 2.446, 8.922], [4.059, 4.326, 5.972], [10.076, 6.903, 7.764], [2.385, 7.174, 10.587], [9.823, 7.867, 16.159], [9.13, 8.247, 5.885], [6.52, 6.773, 7.727], [8.006, 0.011, 5.817], [4.743, 9.148, 10.68], [5.602, 4.932, 5.906], [1.937, 6.441, 5.664], [1.132, 7.646, 9.704], [5.473, 0.71, 6.555], [7.147, 2.492, 17.195], [7.048, 4.171, 7.959], [7.477, 6.399, 11.926], [9.766, 10.467, 7.67], [8.9, 0.331, 10.095], [5.596, 8.044, 9.882], [4.474, 10.326, 9.622], [4.086, 1.354, 9.275], [5.497, 2.16, 9.043], [9.904, 7.515, 11.704], [3.003, 5.303, 5.126], [2.064, 6.485, 7.29], [8.62, 0.13, 11.682], [4.887, 4.736, 15.104], [1.763, 4.054, 9.381], [6.525, 3.597, 18.279], [3.913, 1.186, 6.399], [8.344, 7.63, 11.319], [6.075, 3.683, 9.28], [4.991, 5.505, 12.299], [1.854, 6.463, 11.949], [9.46, 9.825, 6.18], [4.643, 4.36, 9.622], [7.665, 1.368, 8.012], [1.809, 9.397, 5.922], [8.11, 7.723, 9.706], [6.841, 5.403, 6.904], [6.835, 9.361, 7.931], [7.968, 9.118, 11.963], [0.41, 3.338, 10.045], [6.793, 7.977, 8.786], [0.389, 10.054, 5.396], [3.007, 0.001, 5.689], [6.436, 4.314, 14.876], [3.948, 2.685, 5.68], [3.207, 4.742, 9.004], [1.074, 7.456, 8.125], [0.328, 6.162, 5.359], [9.141, 1.09, 8.686], [9.542, 6.713, 6.237], [9.57, 2.851, 14.645], [3.537, 4.511, 7.453], [7.489, 1.204, 12.223], [6.799, 9.036, 18.393], [9.853, 4.17, 10.885], [3.166, 1.264, 7.844], [1.465, 8.93, 7.484], [0.969, 2.351, 11.266], [3.261, 8.459, 11.059], [2.218, 7.992, 5.16], [9.853, 0.581, 12.577], [6.486, 5.078, 11.982], [8.254, 5.712, 6.124], [3.358, 1.965, 10.582], [6.946, 0.243, 7.061], [2.446, 2.11, 11.956], [9.874, 8.757, 23.436], [2.87, 2.26, 21.868], [8.119, 4.664, 23.863], [8.122, 0.85, 22.348], [9.868, 2.262, 21.865], [4.621, 0.85, 22.351], [6.333, 7.513, 19.638], [9.175, 4.154, 19.68], [2.87, 7.508, 21.851], [1.122, 9.902, 23.868], [6.976, 8.565, 15.62], [8.125, 9.906, 23.869], [9.872, 4.981, 22.048], [6.372, 8.759, 23.44], [6.37, 10.235, 22.059], [1.123, 6.096, 22.331], [5.936, 6.376, 18.01], [6.319, 1.196, 17.823], [4.618, 9.906, 23.874], [1.714, 8.714, 18.798], [9.877, 7.508, 21.848], [2.872, 3.513, 23.449], [6.371, 3.517, 23.444], [8.12, 2.22, 23.82], [2.932, 2.141, 19.458], [9.87, 3.514, 23.447], [9.873, 10.235, 22.053], [6.704, 2.847, 15.661], [4.822, 10.01, 18.208], [8.451, 9.06, 16.912], [4.623, 2.218, 23.824], [4.583, 3.387, 20.028], [6.256, 2.137, 19.818], [1.122, 0.849, 22.347], [9.84, 2.414, 19.549], [1.161, 6.334, 20.243], [1.122, 7.46, 23.807], [9.79, 6.106, 19.512], [1.122, 4.658, 23.865], [1.744, 4.522, 17.382], [4.472, 0.108, 14.764], [4.526, 8.68, 19.721], [6.372, 4.982, 22.043], [8.124, 7.466, 23.802], [6.367, 2.261, 21.864], [2.874, 4.978, 22.051], [2.916, 7.371, 19.706], [8.122, 6.099, 22.329], [10.449, 5.794, 13.59], [4.623, 4.662, 23.865], [7.901, 6.372, 20.23], [2.871, 8.757, 23.439], [1.021, 0.869, 20.201], [10.106, 1.428, 15.967], [1.117, 2.215, 23.821], [4.674, 6.17, 20.227], [8.487, 0.202, 15.728], [1.208, 0.264, 15.575], [6.374, 7.511, 21.85], [3.074, 6.006, 18.219], [3.508, 3.465, 17.722], [3.272, 0.831, 17.997], [1.186, 8.228, 13.68], [9.96, 0.122, 17.956], [4.625, 7.465, 23.802], [1.034, 2.901, 16.436], [4.774, 4.82, 18.617], [2.872, 10.233, 22.055], [1.249, 3.237, 19.166], [4.76, 0.855, 20.133], [4.622, 6.097, 22.33], [0.11, 9.603, 19.441], [4.086, 8.66, 17.022], [2.5, 0.797, 12.874], [2.967, 1.718, 15.332], [6.995, 4.132, 13.309], [7.277, 5.503, 15.555], [3.747, 7.481, 14.509], [5.406, 7.156, 15.936], [2.806, 3.298, 13.018], [9.613, 5.269, 15.536], [0.003, 5.547, 17.754], [9.249, 2.745, 12.525], [9.398, 8.106, 18.899], [6.637, 10.41, 14.066], [8.134, 1.315, 20.179], [1.869, 5.582, 15.695], [3.284, 5.395, 13.661], [5.174, 9.561, 12.165], [8.764, 2.459, 17.469], [1.668, 8.165, 16.08], [3.251, 9.324, 13.305]]}, "structure_after_r2SCAN": {"cell_angstrom": [10.5, 10.5, 29.0], "elements": "O O Si O Si O Si O O O O Si O Si O O Si O O O O O O Si O O O O Si O O O Si Si Si O O Si O O Si O Si O O Si Si O O Si O Si Si O Si Si O O O O O O O O O O O Si O O Si Si Hf O O Hf O Hf Hf O O O O O O Hf O Hf O O O O O Hf Hf O Hf Hf O O Hf Hf O O Hf Hf Hf O O Hf O Hf O O O O O O Hf Hf O O O Hf O Hf O O O O O O O O O O O O Hf O O O Hf Hf O O La O O O Dy O La O Dy O La O O Dy O O La Dy", "tags": "11100011000100101010111111001111011110100100110001010000101110011011010122222211221222221121222212211121121121211122221212121121112111112112112111111111111111111111", "positions_angstrom": [[6.886, 4.028, 10.624], [3.255, 6.239, 9.564], [0.475, 6.876, 12.69], [10.055, 2.446, 8.922], [4.059, 4.326, 5.972], [10.076, 6.903, 7.764], [2.397, 7.117, 10.547], [9.798, 7.622, 15.915], [9.13, 8.247, 5.885], [6.52, 6.773, 7.727], [8.006, 0.011, 5.817], [4.712, 9.111, 10.665], [5.602, 4.932, 5.906], [1.937, 6.441, 5.664], [1.147, 7.635, 9.7], [5.473, 0.71, 6.555], [7.223, 2.234, 16.904], [7.048, 4.171, 7.959], [7.46, 6.369, 11.865], [9.766, 10.467, 7.67], [8.972, 0.313, 10.094], [5.598, 8.027, 9.881], [4.439, 10.297, 9.622], [4.083, 1.33, 9.258], [5.499, 2.121, 9.022], [9.904, 7.421, 11.626], [3.003, 5.303, 5.126], [2.064, 6.485, 7.29], [8.633, 0.093, 11.662], [4.903, 4.542, 14.956], [1.782, 4.057, 9.376], [6.607, 3.346, 17.98], [3.913, 1.186, 6.399], [8.352, 7.587, 11.268], [6.081, 3.641, 9.24], [5.01, 5.432, 12.222], [1.852, 6.313, 11.846], [9.46, 9.825, 6.18], [4.665, 4.33, 9.607], [7.665, 1.368, 8.012], [1.809, 9.397, 5.922], [8.126, 7.716, 9.666], [6.841, 5.403, 6.904], [6.835, 9.361, 7.931], [7.996, 9.071, 11.926], [0.42, 3.352, 10.014], [6.793, 7.977, 8.786], [0.389, 10.054, 5.396], [3.007, 0.001, 5.689], [6.45, 4.134, 14.717], [3.948, 2.685, 5.68], [3.229, 4.724, 8.999], [1.074, 7.456, 8.125], [0.328, 6.162, 5.359], [9.141, 1.09, 8.686], [9.542, 6.713, 6.237], [9.568, 2.758, 14.451], [3.537, 4.511, 7.453], [7.452, 1.15, 12.099], [6.858, 8.798, 18.136], [9.869, 4.216, 10.819], [3.166, 1.264, 7.844], [1.465, 8.93, 7.484], [0.938, 2.331, 11.227], [3.249, 8.397, 11.056], [2.218, 7.992, 5.16], [9.804, 0.572, 12.632], [6.502, 5.03, 11.889], [8.254, 5.712, 6.124], [3.347, 1.979, 10.528], [6.946, 0.243, 7.061], [2.418, 2.027, 11.882], [9.975, 8.5, 23.123], [2.971, 2.003, 21.554], [8.22, 4.407, 23.549], [8.224, 0.593, 22.034], [9.969, 2.005, 21.551], [4.722, 0.593, 22.037], [6.417, 7.254, 19.355], [9.284, 3.937, 19.33], [2.972, 7.251, 21.538], [1.223, 9.645, 23.555], [6.969, 8.399, 15.396], [8.226, 9.649, 23.555], [9.973, 4.724, 21.735], [6.474, 8.502, 23.127], [6.472, 9.978, 21.745], [1.225, 5.839, 22.017], [6.012, 6.128, 17.739], [6.388, 0.944, 17.523], [4.72, 9.648, 23.56], [1.747, 8.47, 18.562], [9.978, 7.251, 21.535], [2.974, 3.256, 23.136], [6.472, 3.26, 23.131], [8.221, 1.963, 23.506], [3.006, 1.893, 19.193], [9.971, 3.257, 23.133], [9.974, 9.978, 21.739], [6.724, 2.614, 15.388], [4.888, 9.756, 17.965], [8.489, 8.851, 16.662], [4.724, 1.961, 23.511], [4.68, 3.14, 19.725], [6.347, 1.891, 19.511], [1.223, 0.592, 22.033], [9.927, 2.196, 19.21], [1.29, 6.072, 19.951], [1.223, 7.203, 23.493], [9.896, 5.915, 19.264], [1.223, 4.401, 23.551], [1.789, 4.275, 17.165], [4.456, -0.094, 14.751], [4.632, 8.449, 19.512], [6.473, 4.724, 21.729], [8.226, 7.209, 23.488], [6.468, 2.004, 21.55], [2.975, 4.721, 21.737], [3.026, 7.152, 19.383], [8.224, 5.842, 22.015], [10.416, 5.582, 13.414], [4.724, 4.406, 23.551], [7.986, 6.11, 19.935], [2.973, 8.5, 23.125], [1.129, 0.635, 19.888], [10.159, 1.185, 15.582], [1.219, 1.958, 23.508], [4.764, 5.908, 19.922], [8.498, 0.013, 15.497], [1.299, 0.062, 15.275], [6.475, 7.254, 21.536], [3.151, 5.748, 17.924], [3.553, 3.198, 17.431], [3.339, 0.575, 17.751], [1.167, 8.025, 13.585], [10.04, -0.128, 17.626], [4.726, 7.208, 23.488], [1.003, 2.648, 16.274], [4.847, 4.563, 18.304], [2.973, 9.976, 21.742], [1.35, 3.035, 18.951], [4.862, 0.603, 19.84], [4.723, 5.84, 22.016], [0.153, 9.406, 19.153], [4.09, 8.319, 16.93], [2.504, 0.671, 12.716], [3.032, 1.59, 15.228], [7.037, 4.035, 13.161], [7.29, 5.296, 15.43], [3.697, 7.311, 14.414], [5.439, 6.955, 15.72], [2.819, 3.159, 12.98], [9.618, 5.033, 15.375], [0.132, 5.424, 17.511], [9.142, 2.76, 12.366], [9.446, 7.897, 18.647], [6.608, 10.302, 13.946], [8.236, 1.073, 19.871], [1.897, 5.296, 15.454], [3.264, 5.25, 13.532], [5.135, 9.502, 12.154], [8.829, 2.21, 17.178], [1.696, 7.812, 15.937], [3.176, 9.226, 13.285]]}, "notes_on_the_results": {"known_limit": "Where our DFT code holds a lanthanide's 4f shell in the core, it uses pslibrary's PAW files with an added f projector. That projector was set by agreement with VASP, so a repeat in VASP isn't wholly independent. "}, "run_times": ["melt and quench of 2 cells with the learned potential PET-MAD, 64 runs (164 atoms): 2,774 to 5,912 s each on 4 vCPUs (AMD EPYC, Intel Xeon).", "r²SCAN relaxation in our DFT code, 128 runs (164 atoms): 111 to 2,070 s each on 16 vCPUs (AMD EPYC, Intel Xeon).", "HSE06 single point in our DFT code, 4 runs (164 atoms): 469 to 1,177 s each on 16 vCPUs (AMD EPYC, Intel Xeon)."]}